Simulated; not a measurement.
{"material": "β-Al₀.₂₅Ga₁.₇₅O₃/β-Al₁.₂₅Ga₀.₇₅O₃ on β-Al₀.₂₅Ga₁.₇₅O₃(010)", "family": "junctions of β-Ga₂O₃'s alloys", "design": {"substrate": "beta-Al0.25Ga1.75O3", "face": "010", "first": "beta-Al0.25Ga1.75O3", "second": "beta-Al1.25Ga0.75O3"}, "junction": "β-Al₀.₂₅Ga₁.₇₅O₃/β-Al₁.₂₅Ga₀.₇₅O₃ on β-Al₀.₂₅Ga₁.₇₅O₃(010)", "structure": "β-gallia", "substrate": "β-Al₀.₂₅Ga₁.₇₅O₃", "face": "(010)", "method": {"program": "dft", "version": "0.2.0 for most permittivities and relaxations of superlattices", "settings": "PAW at 520 eV. Each layer is relaxed in r²SCAN as a strained bulk crystal. Its band edges are those of a dielectric-dependent hybrid, which is PBE0 with its share of exact exchange set once to the inverse of the layer's electronic permittivity in r²SCAN. r²SCAN adds the shifts from a finer k-mesh and from spin–orbit coupling. The potentials at the atoms of an r²SCAN superlattice line up the two layers, whose middles are held while the interfaces relax, and the barriers are the mean of its two interfaces'."}, "check_against_measurements": {"summary": "The barrier for electrons was compared with 10 measured junctions of β-(Al,Ga)₂O₃ on β-Ga₂O₃ (Bhuiyan et al., 2020, 2021 and 2023; Wakabayashi et al., 2018), each a valence offset from photoemission plus measured gaps, with up to 52% Al, which was rounded to eighths. Its mean error was 0.07 eV in a value and 0.12 eV in a change between two junctions, but nine of the ten come from one laboratory and are uncertain by 0.15 to 0.2 eV, and four are on (100), which isn't offered here since its calculated value depends by up to 0.2 eV on where the alloy's cell is cut. The barrier for holes, on which the type of alignment rests, failed its check, and the face's effect, alloys with In or more Al, other substrates and the gaps are unchecked.", "properties": {"barrier for electrons": {"bar": "met", "least_change_taken_as_resolved": "0.2 eV"}}, "failed": {"barrier for holes": "an error in a change of 0.133 eV, against a bar of 0.06 and 0.125 for predicting no change"}}, "warnings": "An alloy is one small ordered cell, the interfaces are undoped, and the atoms don't vibrate. Whether a layer could be grown, or would relax its strain, separate or take another structure, is untested.", "definitions": "The barrier for electrons is the second layer's conduction edge less the first's, and that for holes is the first's valence edge less the second's. Of the four methods, the last is the result, and the only one that the check against measurements speaks of. The substrate only sets the lattice in the plane. Strain is positive under tension, against a lattice that in an alloy is interpolated linearly between calculated ones.", "barriers_from_the_first_layer_into_the_second_eV": {"r²SCAN": {"electrons": 0.95, "holes": -0.18}, "HSE06": {"electrons": 0.902, "holes": -0.137}, "dielectric-dependent hybrid": {"electrons": 1.035, "holes": 0.104}, "that hybrid with spin–orbit coupling": {"electrons": 1.035, "holes": 0.103}}, "calculated_alignment": "straddling (type I)", "layers": [{"material": "β-Al₀.₂₅Ga₁.₇₅O₃", "is_an_ordered_model_of_an_alloy": true, "strains_along_the_cell_vectors_in_the_plane_percent": [0.0, 0.0], "principal_strains_in_the_plane_percent": [0.0, 0.0], "strain_along_the_growth_percent": -0.18, "mean_bonds_A": {"Al–O": 1.942, "Ga–O": 1.993, "Ga–O in tetrahedra": 1.843}, "electronic_permittivity_r2scan": 3.66, "share_of_exact_exchange": 0.273, "orbitals_of_the_edges_r2scan": {"valence": {"O 2p": 0.985, "Ga 4p": 0.005, "Ga 3d": 0.006}, "conduction": {"O 2s": 0.314, "O 2p": 0.026, "Al 3s": 0.039, "Ga 4s": 0.607, "Ga 4p": 0.013}}, "gap_eV": {"r²SCAN": 3.211, "HSE06": 4.351, "dielectric-dependent hybrid": 5.309, "that hybrid with spin–orbit coupling": 5.31}, "structure_before_relaxing_A": {"symbols": ["O", "O", "O", "O", "O", "O", "O", "O", "O", "O", "O", "O", "Al", "Ga", "Ga", "Ga", "Ga", "Ga", "Ga", "Ga"], "cell": [[5.785, 0.0, 0.0], [-2.9179, 11.843862, 0.0], [0.0, 0.0, 3.023]], "positions": [[0.154896, 1.954237, 0.0], [2.752158, 2.048988, 0.0], [0.039466, 5.874555, 0.0], [2.827633, 5.969306, 0.0], [0.114941, 9.794874, 0.0], [2.712203, 9.889625, 0.0], [4.286583, 0.047375, 1.5115], [1.573892, 3.872943, 1.5115], [4.171153, 3.967694, 1.5115], [-1.304054, 7.876168, 1.5115], [1.293208, 7.970919, 1.5115], [-1.419484, 11.796486, 1.5115], [2.976424, 4.026913, 0.0], [-0.109324, 7.816949, 0.0], [1.349626, 1.895018, 1.5115], [1.517474, 9.948844, 1.5115], [4.336464, 1.065948, 0.0], [-1.469364, 10.777914, 0.0], [-0.010414, 4.855983, 1.5115], [2.877514, 6.987878, 1.5115]]}, "structure_after_relaxing_A": {"symbols": ["O", "O", "O", "O", "O", "O", "O", "O", "O", "O", "O", "O", "Al", "Ga", "Ga", "Ga", "Ga", "Ga", "Ga", "Ga"], "cell": [[5.785, 0.0, 0.0], [-2.9179, 11.843862, 0.0], [0.0, 0.0, 3.017484]], "positions": [[0.157082, 1.990999, 0.0], [2.77587, 2.116999, 0.0], [0.026928, 5.853687, 0.0], [2.831387, 5.894978, 0.0], [0.114387, 9.785463, 0.0], [2.722528, 9.902598, 0.0], [4.29579, 0.057468, 1.508742], [1.608932, 3.893944, 1.508742], [4.114843, 3.992403, 1.508742], [-1.323788, 7.848258, 1.508742], [1.297678, 7.954128, 1.508742], [-1.413045, 11.827394, 1.508742], [2.962351, 4.040322, 0.0], [-0.109235, 7.778723, 0.0], [1.374997, 1.91109, 1.508742], [1.513877, 9.958215, 1.508742], [4.33982, 1.100389, 0.0], [-1.459147, 10.781283, 0.0], [-0.02691, 4.808947, 1.508742], [2.86665, 6.941329, 1.508742]]}}, {"material": "β-Al₁.₂₅Ga₀.₇₅O₃", "is_an_ordered_model_of_an_alloy": true, "strains_along_the_cell_vectors_in_the_plane_percent": [1.67, 1.86], "principal_strains_in_the_plane_percent": [1.64, 1.94], "strain_along_the_growth_percent": -1.38, "mean_bonds_A": {"Al–O": 1.942, "Al–O in tetrahedra": 1.794, "Ga–O in tetrahedra": 1.849}, "electronic_permittivity_r2scan": 3.27, "share_of_exact_exchange": 0.306, "orbitals_of_the_edges_r2scan": {"valence": {"O 2p": 0.98, "Al 3p": 0.006, "Ga 4p": 0.006}, "conduction": {"O 2s": 0.297, "O 2p": 0.069, "Al 3s": 0.231, "Al 3p": 0.006, "Ga 4s": 0.377, "Ga 4p": 0.019}}, "gap_eV": {"r²SCAN": 3.981, "HSE06": 5.116, "dielectric-dependent hybrid": 6.448, "that hybrid with spin–orbit coupling": 6.448}, "structure_before_relaxing_A": {"symbols": ["O", "O", "O", "O", "O", "O", "O", "O", "O", "O", "O", "O", "Al", "Al", "Al", "Al", "Al", "Ga", "Ga", "Ga"], "cell": [[5.785, 0.0, 0.0], [-2.9179, 11.843862, 0.0], [0.0, 0.0, 2.926644]], "positions": [[0.154896, 1.954237, 0.0], [2.752158, 2.048988, 0.0], [0.039466, 5.874555, 0.0], [2.827633, 5.969306, 0.0], [0.114941, 9.794874, 0.0], [2.712203, 9.889625, 0.0], [4.286583, 0.047375, 1.463322], [1.573892, 3.872943, 1.463322], [4.171153, 3.967694, 1.463322], [-1.304054, 7.876168, 1.463322], [1.293208, 7.970919, 1.463322], [-1.419484, 11.796486, 1.463322], [2.976424, 4.026913, 0.0], [-0.109324, 7.816949, 0.0], [1.349626, 1.895018, 1.463322], [1.517474, 9.948844, 1.463322], [4.336464, 1.065948, 0.0], [-1.469364, 10.777914, 0.0], [-0.010414, 4.855983, 1.463322], [2.877514, 6.987878, 1.463322]]}, "structure_after_relaxing_A": {"symbols": ["O", "O", "O", "O", "O", "O", "O", "O", "O", "O", "O", "O", "Al", "Al", "Al", "Al", "Al", "Ga", "Ga", "Ga"], "cell": [[5.785, 0.0, 0.0], [-2.9179, 11.843862, 0.0], [0.0, 0.0, 2.917321]], "positions": [[0.160768, 1.87484, 0.0], [2.783615, 2.045661, 0.0], [0.048832, 5.939894, -0.0], [2.823678, 5.892311, 0.0], [0.127642, 9.784902, 0.0], [2.651423, 9.945365, -0.0], [4.286815, 0.067855, 1.45866], [1.577637, 3.812955, 1.45866], [4.13276, 3.981685, 1.45866], [-1.259807, 7.865062, 1.45866], [1.288203, 8.013937, 1.45866], [-1.404596, 11.851659, 1.45866], [2.948819, 4.004038, 0.0], [-0.064225, 7.817815, -0.0], [1.368285, 1.86803, 1.45866], [1.472939, 10.001293, 1.45866], [4.342061, 1.076042, -0.0], [-1.485521, 10.759652, 0.0], [-0.016827, 4.832728, 1.45866], [2.888495, 7.002894, 1.45866]]}}], "superlattice": {"thicknesses_A": {"β-Al₀.₂₅Ga₁.₇₅O₃": 10.6, "β-Al₁.₂₅Ga₀.₇₅O₃": 10.2}, "atoms_held": [2, 5, 9, 12, 16, 19, 22, 25, 29, 32, 36, 39, 44, 47, 50, 53, 58, 61, 64, 67, 71, 74, 78, 81, 85, 88, 93, 96, 100, 103, 107, 110, 113, 116, 121, 124, 127, 130, 135, 138], "structure_before_relaxing_A": {"symbols": ["O", "O", "O", "O", "O", "O", "O", "O", "O", "O", "O", "O", "O", "O", "O", "O", "O", "O", "O", "O", "O", "O", "O", "O", "O", "O", "O", "O", "O", "O", "O", "O", "O", "O", "O", "O", "O", "O", "O", "O", "O", "O", "Al", "Al", "Al", "Al", "Ga", "Ga", "Ga", "Ga", "Ga", "Ga", "Ga", "Ga", "Ga", "Ga", "Ga", "Ga", "Ga", "Ga", "Ga", "Ga", "Ga", "Ga", "Ga", "Ga", "Ga", "Ga", "Ga", "Ga", "O", "O", "O", "O", "O", "O", "O", "O", "O", "O", "O", "O", "O", "O", "O", "O", "O", "O", "O", "O", "O", "O", "O", "O", "O", "O", "O", "O", "O", "O", "O", "O", "O", "O", "O", "O", "O", "O", "O", "O", "O", "O", "Al", "Al", "Al", "Al", "Al", "Al", "Al", "Al", "Al", "Al", "Al", "Al", "Al", "Al", "Al", "Al", "Al", "Ga", "Ga", "Ga", "Ga", "Ga", "Ga", "Ga", "Ga", "Ga", "Ga", "Ga"], "cell": [[5.785, 0.0, 0.0], [-2.9179, 11.843862, 0.0], [0.0, 0.0, 20.771817]], "positions": [[0.157082, 1.990999, 0.0], [0.157082, 1.990999, 3.017484], [0.157082, 1.990999, 6.034968], [0.157082, 1.990999, 9.052452], [2.77587, 2.116999, 3.017484], [2.77587, 2.116999, 6.034968], [2.77587, 2.116999, 9.052452], [0.026928, 5.853687, 0.0], [0.026928, 5.853687, 3.017484], [0.026928, 5.853687, 6.034968], [0.026928, 5.853687, 9.052452], [2.831387, 5.894978, 3.017484], [2.831387, 5.894978, 6.034968], [2.831387, 5.894978, 9.052452], [0.114387, 9.785463, 0.0], [0.114387, 9.785463, 3.017484], [0.114387, 9.785463, 6.034968], [0.114387, 9.785463, 9.052452], [2.722528, 9.902598, 3.017484], [2.722528, 9.902598, 6.034968], [2.722528, 9.902598, 9.052452], [4.29579, 0.057468, 1.508742], [4.29579, 0.057468, 4.526226], [4.29579, 0.057468, 7.54371], [1.608932, 3.893944, 1.508742], [1.608932, 3.893944, 4.526226], [1.608932, 3.893944, 7.54371], [1.608932, 3.893944, 10.561194], [4.114843, 3.992403, 1.508742], [4.114843, 3.992403, 4.526226], [4.114843, 3.992403, 7.54371], [-1.323788, 7.848258, 1.508742], [-1.323788, 7.848258, 4.526226], [-1.323788, 7.848258, 7.54371], [-1.323788, 7.848258, 10.561194], [1.297678, 7.954128, 1.508742], [1.297678, 7.954128, 4.526226], [1.297678, 7.954128, 7.54371], [-1.413045, 11.827394, 1.508742], [-1.413045, 11.827394, 4.526226], [-1.413045, 11.827394, 7.54371], [-1.413045, 11.827394, 10.561194], [2.962351, 4.040322, 0.0], [2.962351, 4.040322, 3.017484], [2.962351, 4.040322, 6.034968], [2.962351, 4.040322, 9.052452], [-0.109235, 7.778723, 3.017484], [-0.109235, 7.778723, 6.034968], [-0.109235, 7.778723, 9.052452], [1.374997, 1.91109, 1.508742], [1.374997, 1.91109, 4.526226], [1.374997, 1.91109, 7.54371], [1.513877, 9.958215, 1.508742], [1.513877, 9.958215, 4.526226], [1.513877, 9.958215, 7.54371], [1.513877, 9.958215, 10.561194], [4.33982, 1.100389, 0.0], [4.33982, 1.100389, 3.017484], [4.33982, 1.100389, 6.034968], [4.33982, 1.100389, 9.052452], [-1.459147, 10.781283, 3.017484], [-1.459147, 10.781283, 6.034968], [-1.459147, 10.781283, 9.052452], [-0.02691, 4.808947, 1.508742], [-0.02691, 4.808947, 4.526226], [-0.02691, 4.808947, 7.54371], [2.86665, 6.941329, 1.508742], [2.86665, 6.941329, 4.526226], [2.86665, 6.941329, 7.54371], [2.86665, 6.941329, 10.561194], [0.160768, 1.87484, 12.019855], [0.160768, 1.87484, 14.937176], [0.160768, 1.87484, 17.854497], [2.783615, 2.045661, 12.019855], [2.783615, 2.045661, 14.937176], [2.783615, 2.045661, 17.854497], [2.783615, 2.045661, 0.0], [0.048832, 5.939894, 12.019855], [0.048832, 5.939894, 14.937176], [0.048832, 5.939894, 17.854497], [2.823678, 5.892311, 12.019855], [2.823678, 5.892311, 14.937176], [2.823678, 5.892311, 17.854497], [2.823678, 5.892311, 0.0], [0.127642, 9.784902, 12.019855], [0.127642, 9.784902, 14.937176], [0.127642, 9.784902, 17.854497], [2.651423, 9.945365, 12.019855], [2.651423, 9.945365, 14.937176], [2.651423, 9.945365, 17.854497], [2.651423, 9.945365, 0.0], [4.286815, 0.067855, 10.561194], [4.286815, 0.067855, 13.478515], [4.286815, 0.067855, 16.395836], [4.286815, 0.067855, 19.313157], [1.577637, 3.812955, 13.478515], [1.577637, 3.812955, 16.395836], [1.577637, 3.812955, 19.313157], [4.13276, 3.981685, 10.561194], [4.13276, 3.981685, 13.478515], [4.13276, 3.981685, 16.395836], [4.13276, 3.981685, 19.313157], [-1.259807, 7.865062, 13.478515], [-1.259807, 7.865062, 16.395836], [-1.259807, 7.865062, 19.313157], [1.288203, 8.013937, 10.561194], [1.288203, 8.013937, 13.478515], [1.288203, 8.013937, 16.395836], [1.288203, 8.013937, 19.313157], [1.513304, 0.007797, 13.478515], [1.513304, 0.007797, 16.395836], [1.513304, 0.007797, 19.313157], [2.948819, 4.004038, 12.019855], [2.948819, 4.004038, 14.937176], [2.948819, 4.004038, 17.854497], [-0.064225, 7.817815, 12.019855], [-0.064225, 7.817815, 14.937176], [-0.064225, 7.817815, 17.854497], [-0.064225, 7.817815, 0.0], [1.368285, 1.86803, 10.561194], [1.368285, 1.86803, 13.478515], [1.368285, 1.86803, 16.395836], [1.368285, 1.86803, 19.313157], [1.472939, 10.001293, 13.478515], [1.472939, 10.001293, 16.395836], [1.472939, 10.001293, 19.313157], [4.342061, 1.076042, 12.019855], [4.342061, 1.076042, 14.937176], [4.342061, 1.076042, 17.854497], [-1.485521, 10.759652, 12.019855], [-1.485521, 10.759652, 14.937176], [-1.485521, 10.759652, 17.854497], [-1.485521, 10.759652, 0.0], [-0.016827, 4.832728, 10.561194], [-0.016827, 4.832728, 13.478515], [-0.016827, 4.832728, 16.395836], [-0.016827, 4.832728, 19.313157], [2.888495, 7.002894, 13.478515], [2.888495, 7.002894, 16.395836], [2.888495, 7.002894, 19.313157]]}, "structure_after_relaxing_A": {"symbols": ["O", "O", "O", "O", "O", "O", "O", "O", "O", "O", "O", "O", "O", "O", "O", "O", "O", "O", "O", "O", "O", "O", "O", "O", "O", "O", "O", "O", "O", "O", "O", "O", "O", "O", "O", "O", "O", "O", "O", "O", "O", "O", "Al", "Al", "Al", "Al", "Ga", "Ga", "Ga", "Ga", "Ga", "Ga", "Ga", "Ga", "Ga", "Ga", "Ga", "Ga", "Ga", "Ga", "Ga", "Ga", "Ga", "Ga", "Ga", "Ga", "Ga", "Ga", "Ga", "Ga", "O", "O", "O", "O", "O", "O", "O", "O", "O", "O", "O", "O", "O", "O", "O", "O", "O", "O", "O", "O", "O", "O", "O", "O", "O", "O", "O", "O", "O", "O", "O", "O", "O", "O", "O", "O", "O", "O", "O", "O", "O", "O", "Al", "Al", "Al", "Al", "Al", "Al", "Al", "Al", "Al", "Al", "Al", "Al", "Al", "Al", "Al", "Al", "Al", "Ga", "Ga", "Ga", "Ga", "Ga", "Ga", "Ga", "Ga", "Ga", "Ga", "Ga"], "cell": [[5.785, 0.0, 0.0], [-2.9179, 11.843862, 0.0], [0.0, 0.0, 20.771817]], "positions": [[0.178124, 1.954882, -0.031934], [0.155735, 1.986849, 3.015911], [0.157082, 1.990999, 6.034968], [0.190687, 1.965838, 9.102377], [2.772512, 2.117992, 3.016009], [2.77587, 2.116999, 6.034968], [2.75755, 2.104983, 9.084754], [0.040301, 5.927335, 0.038663], [0.031932, 5.867015, 3.027839], [0.026928, 5.853687, 6.034968], [0.033299, 5.861811, 9.033435], [2.837453, 5.906543, 3.012634], [2.831387, 5.894978, 6.034968], [2.828621, 5.896074, 9.043757], [0.112914, 9.759746, -0.025551], [0.114839, 9.781161, 3.015093], [0.114387, 9.785463, 6.034968], [0.115033, 9.798049, 9.050481], [2.721073, 9.885434, 3.010659], [2.722528, 9.902598, 6.034968], [2.726255, 9.910915, 9.054966], [4.29246, 0.056164, 1.508241], [4.29579, 0.057468, 4.526226], [4.302792, 0.070739, 7.55624], [1.603828, 3.893309, 1.513722], [1.608932, 3.893944, 4.526226], [1.606871, 3.889878, 7.545736], [1.585243, 3.830353, 10.550372], [4.12514, 3.992966, 1.523108], [4.114843, 3.992403, 4.526226], [4.115356, 3.980772, 7.540158], [-1.290036, 7.855018, 1.455198], [-1.323788, 7.848258, 4.526226], [-1.32466, 7.853249, 7.546684], [-1.293915, 7.855378, 10.593646], [1.287241, 7.959454, 1.463069], [1.297678, 7.954128, 4.526226], [1.297892, 7.96218, 7.546494], [-1.419048, 11.812436, 1.52616], [-1.413045, 11.827394, 4.526226], [-1.408484, 11.83334, 7.529594], [-1.405298, 11.869934, 10.521787], [2.956044, 4.03361, 0.034076], [2.962085, 4.042003, 3.020085], [2.962351, 4.040322, 6.034968], [2.954946, 4.029272, 9.040051], [-0.113652, 7.786684, 3.005028], [-0.109235, 7.778723, 6.034968], [-0.108716, 7.788275, 9.058596], [1.364067, 1.899773, 1.499333], [1.374997, 1.91109, 4.526226], [1.367336, 1.909372, 7.558683], [1.512741, 9.961178, 1.496126], [1.513877, 9.958215, 4.526226], [1.514127, 9.967769, 7.545054], [1.508691, 9.987331, 10.554836], [4.34076, 1.089114, -0.011008], [4.334973, 1.102273, 3.015226], [4.33982, 1.100389, 6.034968], [4.347232, 1.115853, 9.071509], [-1.463047, 10.772571, 3.028764], [-1.459147, 10.781283, 6.034968], [-1.458051, 10.800176, 9.0396], [-0.02401, 4.834707, 1.514944], [-0.02691, 4.808947, 4.526226], [-0.03035, 4.806749, 7.537301], [2.881539, 6.967927, 1.512256], [2.86665, 6.941329, 4.526226], [2.864244, 6.94662, 7.538892], [2.878902, 6.966251, 10.536812], [0.173761, 1.892045, 12.015718], [0.160768, 1.87484, 14.937176], [0.163205, 1.878757, 17.85266], [2.788965, 2.057544, 12.006957], [2.783615, 2.045661, 14.937176], [2.787778, 2.051181, 17.861968], [2.759121, 2.100028, -0.012189], [0.040205, 5.922073, 11.99837], [0.048832, 5.939894, 14.937176], [0.047999, 5.934343, 17.860212], [2.819971, 5.88173, 12.012915], [2.823678, 5.892311, 14.937176], [2.826759, 5.898363, 17.859965], [2.82709, 5.896654, 0.026185], [0.110885, 9.77069, 12.060187], [0.127642, 9.784902, 14.937176], [0.123945, 9.77799, 17.852674], [2.695574, 9.934513, 12.076218], [2.651423, 9.945365, 14.937176], [2.660637, 9.934947, 17.845698], [2.685173, 9.927707, -0.043244], [4.294716, 0.089108, 10.594589], [4.290579, 0.076773, 13.477076], [4.286815, 0.067855, 16.395836], [4.282646, 0.02439, 19.259895], [1.578586, 3.813443, 13.478736], [1.577637, 3.812955, 16.395836], [1.583017, 3.836147, 19.30833], [4.120355, 3.988772, 10.523134], [4.133048, 3.977203, 13.469567], [4.13276, 3.981685, 16.395836], [4.130774, 3.996374, 19.333099], [-1.258467, 7.843286, 13.4858], [-1.259807, 7.865062, 16.395836], [-1.25459, 7.84213, 19.31693], [1.28782, 7.964119, 10.582708], [1.286398, 8.003831, 13.481868], [1.288203, 8.013937, 16.395836], [1.288167, 7.999966, 19.315315], [1.521403, 0.021095, 13.477895], [1.513304, 0.007797, 16.395836], [1.513382, 0.024455, 19.336825], [2.949549, 4.011124, 12.003288], [2.948819, 4.004038, 14.937176], [2.950692, 4.019548, 17.863943], [-0.072579, 7.801841, 12.030125], [-0.064225, 7.817815, 14.937176], [-0.068392, 7.810067, 17.853056], [-0.074372, 7.800432, 0.007926], [1.388163, 1.898499, 10.563079], [1.371087, 1.877263, 13.484286], [1.368285, 1.86803, 16.395836], [1.385015, 1.893216, 19.295292], [1.472165, 9.999849, 13.488955], [1.472939, 10.001293, 16.395836], [1.474072, 9.973576, 19.299189], [4.353339, 1.104723, 12.034921], [4.342061, 1.076042, 14.937176], [4.345496, 1.080526, 17.843353], [-1.465259, 10.787955, 12.005332], [-1.485521, 10.759652, 14.937176], [-1.483728, 10.76965, 17.869993], [-1.467489, 10.763234, 0.02321], [-0.020164, 4.813047, 10.534174], [-0.017176, 4.8346, 13.473212], [-0.016827, 4.832728, 16.395836], [-0.015576, 4.839465, 19.331663], [2.885928, 6.997384, 13.47237], [2.888495, 7.002894, 16.395836], [2.889949, 6.998791, 19.328386]]}}, "run_times": ["r²SCAN relaxation of a strained layer in the DFT code, 2 runs (20 atoms): 42 to 49 s each on 16 vCPUs (AMD EPYC, Intel Xeon).", "r²SCAN bands and permittivity of a strained layer in the DFT code, 2 runs (20 atoms): 103 to 200 s each on 16 vCPUs (Intel Xeon).", "r²SCAN, HSE06, dielectric-dependent hybrid and spin–orbit levels of a strained layer in the DFT code, 2 runs (20 atoms): 111 to 144 s each on 16 vCPUs (AMD EPYC, Intel Xeon).", "r²SCAN relaxation of the superlattice (140 atoms): 99 s on 16 vCPUs (AMD EPYC)."]}